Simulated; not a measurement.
{"what": "The least recoil energy that knocks SiCl off a surface, as in sputtering and in the ion step of plasma atomic layer etching", "surface": "Si₀.₅Ge₀.₅(100)-(2×1), with one H on each dimer atom, then modified (H replaced by Cl: 4 in the cell, or 3.3 per nm²)", "kick": "It's given to the group SiCl, led by its Si, along the outward normal. All its atoms get the same velocity, whereas a real collision usually hits one. Of a recoil of the Si alone, only 44% would be the motion of the group as a whole, so its threshold could be quite different.", "series": "Other records change the material, its ending, the modifier, its coverage, the kicked atoms or the angle.", "method": "Born–Oppenheimer molecular dynamics in plane-wave PAW DFT, with r²SCAN in VASP, a cutoff of 400 eV and no dipole correction. It has a shifted 2×2 mesh, Gaussian smearing of 0.08 eV, whose free energy it follows, and the PAW files Cl, Ge, H and Si.", "search": "The kicked atoms are given one common velocity, and the rest start still, at 0 K. Velocity Verlet moves them on VASP's forces, with no thermostat and a time step that keeps each move under about 0.1 Å. As bonds stretch, the electrons are solved again from spin-polarised starts, and a lower state is taken. A trial near the threshold then goes back to about where that state became the lower. The energy that it still gains is added to the outward motion of the kicked atoms and their ligands. A trial ends once the leading atom has turned back, or has come clear, with whatever it carries, by 2.5 Å more than the covalent radii's sum and at least 4 Å, or by 0.8 Å less once it's over the whole slab and pulled by under 0.2 eV/Å. One that does neither in 1.6 ps or 700 steps, or that nears the slab's next image, counts as not leaving. One that is clear counts as leaving if it has energy to spare. That is its kinetic energy along the normal, less the binding that remains and the numerical drift of the total energy, of which a hot molecule, or one with atoms that weren't kicked, is charged only its rise's share. The binding comes from the slab and the fragment calculated apart, each neutral and as it stands. Kicks are tried until one that takes it off and one that doesn't lie within 6%. That assumes that a stronger kick never does less, which can fail where the atom runs into others or can take them with it. Where that seemed likely, a weaker kick was tried too.", "limits": "This is one site and one direction, and counts only the first flight. What leaves is taken to be neutral, and the electrons stay in their lowest state that was found. Their total spin is free to change, which a real flight may be too quick for, and would then cost more. There are no vibrations, which would spread the threshold, and no spin–orbit coupling, which would lower it for a heavy open-shell atom. It isn't the ion energy at which sputtering begins, since an ion passes on only part of its energy, and that has to be turned outwards.", "check_against_measurements": "Three thresholds in r²SCAN were checked against electron-beam damage. A threshold's largest part is the energy to free an atom, which was checked by 24 elements' cohesive energies, without zero-point or spin–orbit terms. In r²SCAN those are a mean of 0.36 eV (6%) off, and the differences between elements 0.51 eV (25%), of which 94% have the right sign. The three thresholds meet the marks that were set beforehand, and those differences miss theirs, of 20%. Neither check has a surface of this sort, so it's unchecked.", "slab": "Cl₄Ge₂₈H₂₀Si₂₈, over 122 Å². The slab was cut from the bulk crystal, with 7 atomic layers and an H-capped back. The lowest 2 layers and their H are held. Of the surface before its modification: The alloy is one random arrangement, with each layer half Ge and every dimer Si–Ge, whereas Ge gathers at a real face. The modified layer is the lowest, in r²SCAN+rVV10 in our DFT code, of those that learned potentials proposed after 4,977 trial structures. A plasma leaves a layer that is less ordered, and often thicker. Its lattice is r²SCAN+rVV10's, from our DFT code. Its free atoms were relaxed in r²SCAN in VASP, to a largest force of 0.04 eV/Å.", "threshold_in_r²SCAN": {"eV": 9.09, "between_eV": [9.06, 9.558], "found": "where the spare energy vanishes, by interpolation", "the_Si_leaves_just_above_it_as": "SiCl", "ratio_to_the_frozen_removal_energy": 1.45, "note": "After a kick of 9.06 eV, SiCl comes clear, but too slowly along the normal to get away. It then still has 0.5 eV of sideways motion, and wasn't followed further, so it might bounce off, and a kick under this threshold remove it in the end."}, "the_kicked_atoms": {"about": "In r²SCAN, before the kick. Bonds are judged by distance, up to 1.25 times the covalent radii's sum, but none is counted between a compound's cations, and only one for an H on a non-metal. Bader's charges scatter by about 0.1 e between like atoms, and divide a bond between the host's own atoms unreliably.", "kicked_mass_Da": 63.5, "depth_of_the_Si_under_the_highest_atom_Å": 2.0, "bonds_to_the_rest_Å": {"Si–Si": [2.35, 2.36], "Si–Ge": [2.46]}, "bonds_within_the_group_Å": {"Si–Cl": [2.08]}, "Bader_charges_e": {"the_kicked_Si": 0.69, "the_whole_group": -0.06, "mean_of_the_atoms_that_hold_it": {"Ge": 0.14, "Si": 0.24}}, "the_slab's_gap_on_these_k_points_eV": 1.58}, "frozen_removal_energy": {"about": "The energy to take the kicked atoms far away with every atom frozen, theirs and the slab's, as single points on the r²SCAN structure. The slab and the free atoms are each neutral, and each the lowest that a few starting spins led to. The other methods start from r²SCAN's electronic states, and only rVV10 has long-range dispersion. Nothing relaxes, so it's more than a desorption energy.", "eV": {"r²SCAN": 6.26, "r²SCAN+rVV10": 6.49, "PBEsol": 6.23, "RPBE": 5.44, "HSE06": 6.32}, "the_methods": "agree that it costs energy", "spread_eV": 1.04, "spread_%_of_r²SCAN's": 16.7, "moments_in_r²SCAN_μB": {"free SiCl": 1, "the slab that is left": 1.0}}, "trials_in_r²SCAN": [{"kick_eV": 9.06, "outcome": "SiCl comes clear, but would fall back", "after_fs": 226, "steps_calculated": 106, "highest_rise_of_the_group's_centre_Å": 4.59, "kinetic_energy_along_the_normal_eV": 0.19, "binding_that_remains_eV": 0.19, "spare_eV": -0.06, "gained_by_changes_of_spin_state_eV": 0.01, "drift_of_the_total_energy_%_of_the_kick": 1.4}, {"kick_eV": 9.558, "outcome": "SiCl leaves", "after_fs": 150, "steps_calculated": 72, "highest_rise_of_the_group's_centre_Å": 4.29, "kinetic_energy_along_the_normal_eV": 1.03, "binding_that_remains_eV": 0.18, "spare_eV": 0.78, "gained_by_changes_of_spin_state_eV": 0.03, "drift_of_the_total_energy_%_of_the_kick": 1.1}], "the_slowest_flight_that_left": {"about": "In r²SCAN, after the kick of 9.558 eV. The rise, the kinetic energy and the pull are along the normal, for the centre of mass of the kicked atoms with any ligands that hung on them, less any that have broken away. Their moment is that within the PAW spheres, which hold only part of it.", "columns": ["fs", "rise_Å", "kinetic_energy_eV", "the_cell's_potential_energy_eV", "pull_back_eV_per_Å", "moment_μB"], "rows": [[9.69, 0.51, 8.62, 0.9, 3.33, 0.0], [20.1, 1.01, 6.6, 2.6, 4.44, 0.0], [33.47, 1.55, 4.33, 4.53, 3.24, 0.0], [48.68, 2.06, 3.08, 5.78, 1.84, 0.0], [64.08, 2.5, 2.38, 6.34, 1.56, 0.04], [86.08, 3.04, 1.67, 6.39, 1.01, 0.0], [108.08, 3.51, 1.34, 7.08, 0.54, 0.17], [134.48, 4.02, 1.11, 7.3, 0.35, 0.26]], "hardest_pull_eV_per_Å": 4.48, "at_a_rise_of_Å": 1.09, "as_SiCl_comes_clear": {"angle_from_the_normal_deg": 26, "kinetic_energy_of_its_sideways_motion_eV": 0.24, "kinetic_energy_of_its_rotation_and_vibration_eV": 0.33, "kinetic_energy_of_the_slab_eV": 0.8, "largest_move_of_an_atom_of_the_slab_Å": 0.96}}, "tests_of_the_method": {"The frozen removal energy in r²SCAN on a Γ-centred 3×3 mesh": {"eV": 6.26, "difference_eV": 0.0, "difference_%": 0.0}}, "structure": {"about": "In Å, with atoms counted from 0.", "cell": [[11.067, 0.0, 0.0], [0.0, 11.067, 0.0], [0.0, 0.0, 25.0]], "symbols": ["Si", "Si", "Ge", "Si", "Ge", "Si", "Ge", "Ge", "Ge", "Si", "Ge", "Si", "Si", "Si", "Ge", "Ge", "H", "H", "H", "H", "H", "H", "H", "H", "H", "H", "H", "H", "H", "H", "H", "H", "Si", "Ge", "Ge", "Si", "Ge", "Si", "Si", "Ge", "Si", "Ge", "Si", "Ge", "Si", "Ge", "Ge", "Si", "Ge", "Si", "Si", "Ge", "Si", "Ge", "Ge", "Si", "Ge", "Si", "Si", "Ge", "Ge", "Ge", "Si", "Si", "Si", "Ge", "Si", "Ge", "Si", "Ge", "Si", "Ge", "H", "H", "Cl", "H", "Cl", "Cl", "Cl", "H"], "positions": [[8.3, 5.533, 2.959], [0.0, 8.3, 2.959], [8.3, 0.0, 2.959], [0.0, 2.767, 2.959], [2.767, 5.533, 2.959], [5.533, 8.3, 2.959], [2.767, 0.0, 2.959], [5.533, 2.767, 2.959], [9.683, 4.15, 4.343], [1.383, 6.917, 4.343], [9.683, 9.683, 4.343], [1.383, 1.383, 4.343], [4.15, 4.15, 4.343], [6.917, 6.917, 4.343], [4.15, 9.683, 4.343], [6.917, 1.383, 4.343], [7.483, 4.721, 2.046], [9.133, 6.326, 2.044], [0.831, 9.102, 2.049], [10.237, 7.505, 2.044], [7.467, 10.225, 2.018], [9.121, 0.841, 2.006], [10.257, 1.954, 2.036], [0.807, 3.582, 2.037], [3.584, 6.371, 2.0], [1.93, 4.685, 2.029], [6.342, 9.119, 2.042], [4.724, 7.488, 2.036], [1.928, 10.234, 2.017], [3.598, 0.842, 2.015], [6.372, 3.599, 2.017], [4.704, 1.916, 2.021], [0.052, 5.514, 5.702], [2.755, 8.277, 5.743], [11.066, 0.044, 5.76], [2.722, 2.809, 5.674], [5.536, 5.532, 5.72], [8.255, 8.303, 5.687], [5.548, 11.048, 5.714], [8.335, 2.739, 5.788], [1.364, 4.129, 7.133], [4.165, 6.917, 7.221], [1.399, 9.702, 7.059], [4.116, 1.386, 6.986], [6.937, 4.164, 7.062], [9.663, 6.9, 6.986], [6.904, 9.669, 7.169], [9.719, 1.398, 7.23], [2.729, 5.491, 8.614], [5.537, 8.306, 8.643], [2.768, 11.055, 8.362], [5.537, 2.775, 8.369], [8.277, 5.543, 8.362], [11.053, 8.324, 8.367], [8.34, 11.06, 8.635], [0.037, 2.763, 8.578], [4.214, 4.073, 9.951], [6.992, 6.848, 9.845], [4.079, 9.766, 9.839], [6.84, 1.441, 9.938], [9.63, 4.227, 9.856], [1.299, 6.99, 9.931], [9.769, 9.605, 9.914], [1.46, 1.295, 9.821], [6.064, 5.078, 11.099], [8.793, 7.786, 11.138], [4.993, 0.456, 11.097], [7.778, 3.323, 11.178], [10.526, 6.053, 11.121], [2.267, 8.878, 11.141], [0.505, 10.592, 11.053], [3.253, 2.179, 11.162], [2.649, 8.549, 12.595], [8.172, 2.996, 12.63], [5.509, -0.147, 13.011], [8.383, 8.143, 12.577], [5.562, 5.683, 13.017], [-0.014, 11.196, 12.969], [11.018, 5.483, 13.049], [2.841, 2.509, 12.607]], "held_atoms": [0, 1, 2, 3, 4, 5, 6, 7, 8, 9, 10, 11, 12, 13, 14, 15, 16, 17, 18, 19, 20, 21, 22, 23, 24, 25, 26, 27, 28, 29, 30, 31], "kicked_atoms": [70, 77], "direction_of_the_kick": [0, 0, 1], "moves_of_over_0.2_Å_by_the_end_of_the_trial_at_9.558_eV": {"Ge 43": [-0.13, -0.05, 0.18], "Ge 45": [0.06, 0.11, 0.16], "Si 50": [-0.14, -0.14, 0.2], "Ge 53": [0.01, 0.15, 0.18], "Si 58": [-0.15, -0.11, 0.3], "Ge 61": [0.07, 0.22, 0.26], "Si 62": [0.24, 0.36, 0.33], "Si 63": [-0.29, -0.21, 0.12], "Ge 65": [0.15, 0.17, 0.1], "Ge 69": [0.17, -0.24, 0.75], "Si 70": [-0.24, 0.01, 4.16], "Ge 71": [-0.17, -0.14, 0.13], "H 72": [0.56, -0.67, 0.4], "Cl 77": [0.97, -1.02, 4.4], "H 79": [-0.13, -0.13, 0.15]}}, "run_times": ["r²SCAN relaxation in VASP (80 atoms): 739 s on 32 vCPUs (AMD EPYC).", "single point in VASP (r²SCAN), 6 runs (78 to 80 atoms): 65 to 598 s each on 32 vCPUs (AMD EPYC, Intel Xeon).", "single points of a free atom or molecule in VASP, in several spin states (r²SCAN), 3 runs (2 atoms): 34 to 55 s each on 16 vCPUs (AMD EPYC, Intel Xeon).", "a leg of a r²SCAN trajectory in VASP, 5 runs (80 atoms): 1,758 to 4,766 s each on 32 vCPUs (AMD EPYC, Intel Xeon).", "single points in VASP (r²SCAN, r²SCAN+rVV10, PBEsol, RPBE), 2 runs (78 to 80 atoms): 178 to 301 s each on 32 vCPUs (AMD EPYC).", "single points of a free atom or molecule in VASP, in several spin states (r²SCAN, r²SCAN+rVV10, PBEsol, RPBE) (2 atoms): 78 s on 16 vCPUs (AMD EPYC).", "r²SCAN single point in VASP, with Bader's charges by critic2 (80 atoms): 117 s on 32 vCPUs (AMD EPYC).", "single points in VASP (r²SCAN, HSE06), 2 runs (78 to 80 atoms): 855 to 2,088 s each on 32 vCPUs (AMD EPYC, Intel Xeon).", "single points of a free atom or molecule in VASP, in several spin states (r²SCAN, HSE06) (2 atoms): 76 s on 16 vCPUs (AMD EPYC)."]}